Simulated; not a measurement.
{"formula": "ZnS2", "space_group": "Pa-3", "property": "band gap", "method": {"name": "HSE06, without phonons or spin–orbit coupling, but for the values that name the coupling", "program": "dft", "known_error": "In our tests on 150 semiconductors to which it gave 1 to 4 eV, HSE06 missed the measured gap by 0.3 eV on average, and was up to about 1 eV too narrow in ionic ones."}, "notes": ["HSE06's band edges were sought on its k-mesh, at points where the ground state's bands lie at or near their edges, and where its own levels pointed to a narrower gap. So a place that symmetry doesn't fix is usually taken from those bands, and is only rough.", "Coordinates of k are in the reciprocal axes of the conventional cell."], "structure": {"cell": {"a": 5.949}, "sites": [["Zn", "4a", 0, 0, 0], ["S", "8c", 0.3994, 0.3994, 0.3994]], "relaxed_in": "r²SCAN", "starting_structure": "a calculated one from the Materials Project"}, "values": {"band_gap_eV": 2.5, "gap_type": "indirect", "valence_top_at": "Γ", "conduction_bottom_at": "near k = (0.23, 0.23, 0.23)", "least_direct_gap_eV": 2.86, "least_direct_gap_at": "Γ", "band_gap_with_spin_orbit_eV": 2.5}, "measured": ["Measured: band gap 2.7 eV."], "ground_state": {"method": "r²SCAN", "program": "dft", "energy_above_hull_meV_per_atom": 145, "band_gap_eV": 1.81, "magnetic_order": "none"}, "notes_on_the_results": {"notes": ["Spin–orbit coupling doesn't change the gap in r²SCAN on this structure, and so is taken not to change HSE06's."]}, "run_times": {"this_property": ["HSE06 single point with band energies (12 atoms, 54 k-points, bands at 1 k-point): 16 s on 16 vCPUs (AMD EPYC).", "r²SCAN+SOC single point with band energies (12 atoms, 54 k-points, with a search for the band edges over many further k-points): 7 s on 16 vCPUs (AMD EPYC).", "Together these used 6.1 vCPU-minutes.", "Of these, the runs added for a study of the band edges with spin–orbit coupling (methods run: r²SCAN+SOC) used 1.9 vCPU-minutes.", "A calculation may also rest on runs that weren't added for it."]}}